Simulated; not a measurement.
{"formula": "BaPb2GeCl8", "space_group": "P2/m", "property": "orbital make-up of the electronic states", "method": {"name": "r²SCAN+rVV10, with Löwdin's projections of the states", "program": "our DFT code", "known_error": "In our tests on 61 crystals, our DFT code and VASP agreed within 0.05 eV on a centre and 1 point on a share nine times in ten, but another choice of orbitals often changes a share by 10 to 60% of itself, and typically moves a centre by 0.1 eV, or by 0.3 for an early metal's d and 0.7 for a metal's p."}, "notes": ["Our DFT code projects the states on free atoms' orbitals, made orthogonal by Löwdin's method, and our own script averages over energy, so counts and shares are approximate.", "A shell's centre is the mean energy of the middle 80% of its filled states, over all its element's atoms, and its marks are the means around their 10% and 90% points. Its count includes its share of the bonds, so a formally empty shell has one too.", "Energies are from the valence-band top, and states are counted down to −17 eV. A shell may have gaps between its marks, so its centre is a mean and needn't be a level. Weight in a distant band can pull a mark far out, and the centre too.", "The shares of the highest filled and the lowest empty state are means over any states that are degenerate with them. Those within 0.3 eV can differ, since a flatter band nearby can outweigh that state.", "The rest of the states lies in shells that aren't named, such as most elements' outer s, or in no orbital, as between the atoms. Most metals' empty p shells aren't projected on, so their neighbours' counts and shares take in part of that weight.", "The empty d shell of Ba is projected on for the shares, and not for the counts.", "The d shell of Ba is wide enough to take in part of the neighbours' states, so its weight in the filled states can be too high.", "These states are calculated without spin–orbit coupling, which would split Ba 5p and Pb 6p.", "The remaining notes are on the crystal's structure and ground state.", "Without spin–orbit coupling, the gap in r²SCAN+rVV10 of a halide of Tl or Pb is typically about 10% too narrow.", "With spin–orbit coupling a gap in r²SCAN+rVV10 is usually too narrow, so it needn't be nearer the real one than the gap without."], "caution": "The crystal's structure or ground state is in some doubt; see the notes after the results.", "structure": {"cell": {"a": 6.923, "b": 9.542, "c": 5.107, "beta": 84.95}, "sites": [["Ba", "1a", 0, 0, 0], ["Pb", "2l", 0.5, 0.2632, 0.5], ["Ge", "1b", 0, 0.5, 0], ["Cl", "2m", 0.2585, 0, 0.4833], ["Cl", "2n", 0.2322, 0.5, 0.5332], ["Cl", "4o", 0.2505, 0.2732, 0.0263]], "relaxed_in": "r²SCAN+rVV10", "starting_structure": "a calculated one from the Alexandria database"}, "values": {"filled_shells": {"Ba 5p": {"electrons_per_atom": 6.0, "centre_eV": -10.81, "lower_mark_eV": -11.2, "upper_mark_eV": -10.6}, "Pb 6s": {"electrons_per_atom": 2.0, "centre_eV": -5.92, "lower_mark_eV": -7.2, "upper_mark_eV": -0.7}, "Pb 6p": {"electrons_per_atom": 1.2, "centre_eV": null, "lower_mark_eV": null, "upper_mark_eV": -1.6}, "Ge 4s": {"electrons_per_atom": 2.0, "centre_eV": -5.55, "lower_mark_eV": -7.7, "upper_mark_eV": -0.2}, "Ge 4p": {"electrons_per_atom": 1.4, "centre_eV": null, "lower_mark_eV": null, "upper_mark_eV": -1.7}, "Cl 3p": {"electrons_per_atom": 5.5, "centre_eV": -1.66, "lower_mark_eV": -3.3, "upper_mark_eV": -0.5}}, "shares_within_0.3_eV_of_the_valence_band_top_percent": {"Cl 3p": 78, "Ge 4s": 14, "Pb 6s": 5, "Ba 5d": 1, "the rest": 1}, "shares_within_0.3_eV_of_the_conduction_band_bottom_percent": {"Ge 4p": 55, "Pb 6p": 22, "Cl 3p": 12, "Ba 5d": 1, "the rest": 9}, "shares_of_the_highest_filled_state_percent": {"Cl 3p": 80, "Ge 4s": 19, "the rest": 1}, "shares_of_the_lowest_empty_state_percent": {"Ge 4p": 50, "Pb 6p": 28, "Cl 3p": 10, "Ba 5d": 2, "the rest": 9}}, "ground_state": {"method": "r²SCAN+rVV10", "program": "our DFT code", "energy_above_hull_meV_per_atom": 87, "magnetic_order": "none"}, "notes_on_the_results": {"notes": ["Part of Pb 6p lies far down, among the s bands, which pull its lower mark down to −14.1 eV, and can pull its centre too, which comes out at −4.34 eV, so neither is given as a value.", "Part of Ge 4p lies far down, among the s bands, which pull its lower mark down to −14.1 eV, and can pull its centre too, which comes out at −4.06 eV, so neither is given as a value.", "The highest energy at which Ba 5p holds most of the states is −10.57 eV, and the next band begins 3.35 eV above that.", "The remaining notes are on the crystal's structure and ground state.", "The crystal's relaxation moved far from the starting structure."]}, "run_times": {"this_property": ["Our DFT code, r²SCAN+rVV10 single point with density of states, 2 runs (12 atoms, 60 k-points, 528-point k-mesh for the density of states): 40 to 50 s each on 16 vCPUs (Intel Xeon).", "Of these, the runs added for the analysis of the shells (methods run: r²SCAN+rVV10) used 11 vCPU-minutes.", "Of these, the runs added for the analysis of the band edges (methods run: r²SCAN+rVV10) used 13 vCPU-minutes.", "A calculation may also rest on runs that weren't added for it."]}}